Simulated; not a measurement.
{"formula": "MgCl2", "space_group": "R-3m", "property": "Seebeck coefficient against doping and temperature", "of": {"carriers": "holes"}, "method": {"name": "Boltzmann equation at a constant relaxation time, on r²SCAN's bands with spin–orbit coupling and without rVV10", "program": "The DFT code and BoltzTraP2 26.3.1", "known_error": "In our only tests with gaps over 1 eV in r²SCAN, on three oxides and TiCoSb, whose gaps reach 2.2 eV, it fell short of all 14 measured coefficients, typically by a third."}, "notes": ["BoltzTraP2 interpolated the bands from 122 k-points that symmetry leaves distinct, and misses further points near the edges by about 1 meV.", "Each mass is that of one parabolic band with as many holes and the same conductivity or Seebeck coefficient.", "The values without an axis are for grains of all orientations side by side.", "While one sign of carrier conducts, the coefficient depends on how the relaxation time changes with energy, and not on its length. The second set of values has scattering in proportion to the density of states, which in doped crystals missed measurements by more, nearly always falling short, and sometimes had the wrong sign.", "Doping only moves the Fermi level in the static crystal's bands, which is crude at 10²¹ per cm³. Phonon drag and polarons are left out, and whether the crystal can be so doped or so heated isn't calculated.", "The remaining notes are on the crystal's structure and ground state.", "The gap of a halide in r²SCAN+rVV10 is typically 25 to 35% too narrow, by our tests."], "caution": "Some of these results are doubtful; see the notes after them.", "structure": {"cell": {"a": 3.624, "c": 17.513}, "sites": [["Mg", "3a", 0, 0, 0], ["Cl", "6c", 0, 0, 0.2553]], "relaxed_in": "r²SCAN+rVV10", "starting_structure": "a calculated one from the Materials Project"}, "values": {"net_doping_per_cm3": [1e+18, 1e+19, 1e+20, 1e+21], "seebeck_coefficient_microvolt_per_K": {"300 K": [621, 423, 230, 78], "600 K": [714, 516, 320, 145], "900 K": [780, 581, 385, 202]}, "seebeck_coefficient_with_scattering_by_density_of_states_microvolt_per_K": {"300 K": [573, 376, 186, 43], "600 K": [658, 460, 264, 87], "900 K": [709, 510, 313, 127]}, "seebeck_coefficient_by_axis_microvolt_per_K": {"a": {"300 K": [646, 448, 254, 95], "600 K": [748, 550, 354, 178], "900 K": [828, 630, 433, 250]}, "c": {"300 K": [615, 417, 224, 72], "600 K": [703, 504, 308, 131], "900 K": [758, 560, 363, 178]}}, "conductivity_over_relaxation_time_1e18_per_ohm_m_s": {"300 K": [0.017, 0.17, 1.7, 14], "600 K": [0.015, 0.15, 1.5, 13], "900 K": [0.013, 0.13, 1.3, 12]}, "conductivity_over_relaxation_time_by_axis_1e18_per_ohm_m_s": {"a": {"300 K": [0.0051, 0.052, 0.53, 5.7], "600 K": [0.0056, 0.056, 0.56, 5.8], "900 K": [0.0059, 0.059, 0.59, 6.0]}, "c": {"300 K": [0.041, 0.41, 4.0, 32], "600 K": [0.034, 0.33, 3.3, 28], "900 K": [0.027, 0.27, 2.6, 23]}}, "fermi_level_below_the_valence_band_top_eV": {"300 K": [-0.13, -0.07, 0.0, 0.12], "600 K": [-0.31, -0.19, -0.06, 0.09], "900 K": [-0.52, -0.34, -0.16, 0.05]}, "conductivity_mass_in_electron_masses": {"300 K": [1.6, 1.6, 1.7, 2.0], "600 K": [1.9, 1.9, 1.9, 2.1], "900 K": [2.2, 2.2, 2.2, 2.4]}, "seebeck_mass_in_electron_masses": {"300 K": [2.7, 2.7, 2.7, 2.7], "600 K": [2.8, 2.8, 2.8, 2.9], "900 K": [3.1, 3.1, 3.1, 3.3]}, "highest_power_factor_over_relaxation_time_1e10_W_per_m_K2_s": {"300 K": 11, "600 K": 28, "900 K": 48}, "doping_at_that_power_factor_per_cm3": {"300 K": 3e+20, "600 K": 1e+21, "900 K": 1e+21}, "seebeck_coefficient_at_that_power_factor_microvolt_per_K": {"300 K": 144, "600 K": 145, "900 K": 202}, "gap_of_these_bands_eV": 6.42}, "ground_state": {"method": "r²SCAN+rVV10", "program": "dft", "energy_above_hull_meV_per_atom": 0, "magnetic_order": "none"}, "notes_on_the_results": {"notes": ["The bands have a gap of 6.42 eV, against a gap of 6.43 eV without spin–orbit coupling.", "Within 0.3 eV of their top, the valence bands have maxima at Γ (one valley) and at Γ (one valley, 0.26 eV lower).", "The highest power factor is sought among the dopings of 10¹⁷ to 10²¹ per cm³ that give the coefficient the carriers' own sign, and leave the Fermi level within 0.5 eV of the gap. At 600 and 900 K it is still rising at one of those limits."]}, "run_times": {"this_property": ["r²SCAN single point, 2 runs (3 atoms): 5 s (196 k-points) and 6 s (700 k-points) on 4 vCPUs (AMD EPYC).", "r²SCAN single point with band energies, 2 runs (3 atoms, 196 k-points): 5 s (bands at 4 k-points) and 6 s (bands at 98 k-points) on 4 vCPUs (AMD EPYC).", "r²SCAN+SOC single point with band energies, 3 runs (3 atoms, 196 k-points): from 5 s (bands at 80 k-points) to 15 s (bands at 62 k-points) on 4 vCPUs, summing to 29 s.", "BoltzTraP2, band interpolation and Boltzmann transport (3 atoms, 6 bands, 122 irreducible k-points): 9 s on 4 vCPUs (Intel Xeon).", "BoltzTraP2, band interpolation and search for valleys (3 atoms, 6 bands, 122 irreducible k-points): 5 s on 4 vCPUs (Intel Xeon).", "Together these used 4.3 vCPU-minutes."]}}